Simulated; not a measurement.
{"material": "P-1 HfZrO₄(101) on P4/mmm TiAl(001), which rearranged", "what": "A dielectric film's permittivity, and the inverse capacitance of its ideal interface, calculated in r²SCAN+rVV10", "check_against_measurements": "The interface capacitance from this method failed its check against measurements, so it is only an ideal, abrupt interface's and shouldn't be taken for a real device's. On six measured capacitors it did worse than guessing, being about 60 m²/F too low for two of amorphous Al₂O₃, for which sapphire stood in, and from 7 too low to 9 too high for the others. The permittivities were far better than guessing, but also missed the bars that were set beforehand: the static one through a few crystals with soft modes, and the electronic one narrowly.", "cell": {"method": "Both lattices are from r²SCAN+rVV10 in VASP, and the electrode is strained to fit the film. This is the pair's smallest fit, whose faces needn't be those that would grow. The learned potential PET-MAD, with D3's dispersion, relaxed 64 placings and chose the endings and how the two lie. r²SCAN+rVV10 in our DFT code then relaxed the stack to 0.01 eV/Å, within any symmetry that it nearly had, and with the electrode's last 3 Å held where that potential left it. The DFT runs have no spin. It wasn't searched for unstable modes, and nothing tests whether the two would react.", "film": {"bulk_lattice_lengths_A": [5.118, 5.194, 5.295], "atoms": 144, "thickness_between_outer_atoms_A": 23.6, "plane_at_the_interface_before_relaxing": "2 O"}, "electrode": {"bulk_lattice_lengths_A": [2.806, 2.806, 4.061], "atoms": 54, "thickness_between_outer_atoms_A": 11.5, "plane_at_the_interface_before_relaxing": "9 Ti", "strain_in_the_plane": "+3.8% and −4.8%"}, "shortest_distance_across": "1.99 Å, from the electrode's Ti to the film's O"}, "warnings": ["The film is one ordered cell that stands in for an alloy, and its face is named on that cell's axes.", "Some of these results are doubtful; see the notes after them."], "definitions": "The permittivity is along the film's normal. For a film of thickness t, 1/C per area is t/(ε ε₀) plus this one interface's inverse capacitance, and a capacitor's other interface adds its own. t counts from where the film would begin if all its atoms had the density of its middle, and each Å by which that plane is moved into the film adds 11.29/ε m²/F. A negative value only means that the film acts thinner than t. The added oxide thickness is the same quantity in Å of SiO₂. The electrode's imperfect screening is included. A small part of that, the Fermi level's rise within its bands, was worked out from its levels outside the program. Here t counts from 0.04 Å above the electrode's highest atom. Our DFT code's own output counts t from the input's dielectric_boundary, midway between the two sides, and lacks that small part, so it prints another value.", "with_relaxed_ions": {"method": "r²SCAN+rVV10, on 3×3 k-points with 0.15 eV of Gaussian smearing. A charged sheet over the film draws in 3×10¹² electrons per cm², and the values come from a straight line through the potential's change in the film. The ions relax in its field, at 0 K, with the film free along its normal and in shear but clamped in its plane. Constant forces cancel those that the first relaxation left.", "program": "Our DFT code (PAW, 500 eV)", "known_error": "The permittivity was a median of 4% from measurements at room temperature, on 39 crystals, but four of the five measured above 30 came out 18 to 110% too high. The inverse capacitance failed its check, and in trials on about 40 stacks a thicker film, a tighter relaxation or an electrode's finer k-mesh moved it by up to 0.8 m²/F, but for one that then fell into another structure.", "warnings": ["Some of these results are doubtful; see the notes after them."], "errors_from_the_lines_bend_and_any_leak_alone": {"permittivity": 0.3, "inverse_capacitance_m2_per_F": 0.1}, "static_permittivity": 17.4, "inverse_interface_capacitance_m2_per_F": -0.5, "added_oxide_thickness_A": -0.2, "notes_on_the_results": {"warnings": ["The gate stack's results may be inaccurate because the permittivity varies by 1.9% near the middle of the film. Use a thicker film of one material."]}}, "with_frozen_ions": {"method": "r²SCAN+rVV10, on 3×3 k-points with 0.15 eV of Gaussian smearing. A charged sheet over the film draws in 3×10¹² electrons per cm², and the values come from a straight line through the potential's change in the film. The ions are frozen.", "program": "Our DFT code (PAW, 500 eV)", "known_error": "The permittivity was 5% too high on average, against 36 measured crystals. This inverse capacitance wasn't compared with measurements. A k-mesh twice as fine moved it by up to 0.3 m²/F on ten electrodes. VASP repeated it within 0.5 on five of the six stacks that had a value in both codes.", "errors_from_the_lines_bend_and_any_leak_alone": {"permittivity": 0.04, "inverse_capacitance_m2_per_F": 0.2}, "electronic_permittivity": 4.58, "inverse_interface_capacitance_m2_per_F": -3.2, "added_oxide_thickness_A": -1.1}, "bulk_crystal": {"method": "The dielectric response of the film's bulk crystal in r²SCAN+rVV10, along the film's normal, at 0 K and in a fixed cell", "program": "our DFT code", "known_error": "Against measurements, the electronic value was 5% too high on average (41 crystals). The static one was a median of 5% off (43), but up to 60% too high where a mode is soft, and over three times too high in rutile.", "pressure_at_this_lattice_GPa": -0.1, "static_permittivity": 17.3, "electronic_permittivity": 4.57}, "structure": {"about": "As relaxed above. The first 144 atoms are the film's.", "cell_in_the_plane_A": [[-5.193, 6.738], [-5.195, -6.738]], "symbols": "O Hf O O Hf O O Zr O O Zr O O Hf O O Hf O O Zr O O Zr O O Hf O O Hf O O Zr O O Zr O O Hf O O Hf O O Zr O O Zr O O Hf O O Hf O O Zr O O Zr O O Hf O O Hf O O Zr O O Zr O O Hf O O Hf O O Zr O O Zr O O Hf O O Hf O O Zr O O Zr O O Hf O O Hf O O Zr O O Zr O O Hf O O Hf O O Zr O O Zr O O Hf O O Hf O O Zr O O Zr O O Hf O O Hf O O Zr O O Zr O Al Ti Al Ti Al Ti Al Ti Al Ti Al Ti Al Ti Al Ti Al Ti Al Ti Al Ti Al Ti Al Ti Al Ti Al Ti Al Ti Al Ti Al Ti Al Ti Al Ti Al Ti Al Ti Al Ti Al Ti Al Ti Al Ti Al Ti", "positions_A": "-2.59 2.38 40.92; -2.32 0.62 40.00; -6.42 -1.26 40.32; -8.88 -0.96 40.04; -7.72 -2.69 39.86; -2.98 1.39 38.36; -0.44 0.89 39.30; -5.20 -1.14 38.56; -6.29 -3.11 38.44; -3.80 3.95 38.22; -4.89 2.08 37.84; -4.58 0.03 37.01; -7.05 -0.94 37.46; -7.48 -2.86 36.55; -6.43 -4.80 36.40; -3.73 2.40 36.07; -2.72 0.40 36.16; -8.41 -1.56 35.34; -5.84 -2.60 35.39; -5.30 -4.60 34.55; -1.20 0.18 34.51; -3.85 0.63 34.23; -4.89 5.44 34.12; -4.33 3.48 33.37; -6.93 -4.34 33.34; -2.32 0.42 32.68; -6.46 -1.56 32.54; -8.95 -1.08 32.25; -7.92 -3.05 32.11; -3.33 1.72 31.46; -0.74 0.64 31.38; -5.34 -1.32 30.69; -6.39 -3.30 30.55; -3.86 3.91 30.28; -4.90 1.93 30.16; -4.30 -0.02 29.48; -6.90 -1.11 29.37; -7.51 -3.07 28.71; -6.48 -5.05 28.57; -3.77 2.17 28.30; -2.74 0.19 28.17; -8.55 -1.77 27.52; -5.97 -2.87 27.39; -5.35 -4.82 26.73; -1.21 -0.06 26.58; -3.86 0.42 26.33; -4.91 5.18 26.20; -4.28 3.23 25.54; -1.69 2.12 25.38; -2.32 0.17 24.74; -6.48 -1.82 24.60; -8.98 -1.32 24.35; -2.75 3.42 24.21; -3.40 1.48 23.59; -0.81 0.37 23.37; -5.37 -1.57 22.75; -6.40 -3.57 22.60; -3.85 3.68 22.37; -4.92 1.67 22.22; -9.43 -0.30 21.53; -6.80 -1.42 21.27; -7.52 -3.36 20.79; -1.26 1.47 20.58; -3.77 1.92 20.46; -2.74 -0.02 20.27; -8.53 -2.08 19.48; -6.29 -3.14 19.09; -5.44 -5.09 18.60; -6.48 -0.29 18.41; -3.98 0.21 18.67; -5.27 4.99 18.68; -4.21 2.93 17.61; -7.78 2.38 40.92; -7.51 0.62 40.00; -1.23 -1.26 40.32; -3.69 -0.96 40.04; -2.52 -2.69 39.86; -8.17 1.39 38.36; -5.63 0.89 39.30; -5.20 5.59 38.56; -6.29 3.62 38.44; -3.80 -2.79 38.22; -4.89 -4.66 37.84; -9.78 0.03 37.01; -1.86 -0.94 37.46; -2.29 -2.86 36.55; -6.43 1.94 36.40; -3.73 -4.34 36.07; -7.91 0.40 36.16; -3.22 -1.56 35.34; -5.84 4.13 35.39; -5.30 2.14 34.55; -6.40 0.18 34.51; -9.04 0.63 34.23; -4.89 -1.30 34.12; -4.33 -3.25 33.37; -6.93 2.40 33.34; -7.51 0.42 32.68; -1.27 -1.56 32.54; -3.76 -1.07 32.25; -2.73 -3.05 32.11; -8.53 1.72 31.46; -5.93 0.64 31.38; -5.33 5.42 30.69; -6.39 3.44 30.55; -3.86 -2.83 30.28; -4.90 -4.81 30.16; -9.49 -0.02 29.48; -1.71 -1.11 29.37; -2.32 -3.07 28.71; -6.47 1.69 28.57; -3.77 -4.57 28.31; -7.94 0.19 28.17; -3.36 -1.77 27.52; -5.97 3.87 27.39; -5.34 1.92 26.72; -6.40 -0.06 26.58; -9.06 0.42 26.34; -4.91 -1.56 26.20; -4.29 -3.52 25.55; -6.89 2.12 25.40; -7.52 0.17 24.75; -1.29 -1.81 24.60; -3.78 -1.33 24.35; -2.76 -3.32 24.22; -8.58 1.47 23.57; -6.01 0.35 23.40; -5.34 5.15 22.75; -6.40 3.16 22.66; -3.87 -3.10 22.38; -4.90 -5.09 22.18; -4.23 -0.29 21.64; -1.58 -1.38 21.34; -7.56 3.34 20.86; -6.53 1.28 20.67; -3.81 -4.81 20.30; -7.96 -0.09 20.12; -3.26 -2.07 19.66; -5.90 3.41 19.72; -5.44 1.62 18.77; -1.42 -0.18 18.51; -9.19 0.13 18.38; -4.85 -1.70 18.48; -4.35 -3.63 17.33; -3.91 -0.32 6.00; -3.62 1.55 7.96; -3.92 -0.31 10.02; -3.65 1.57 12.07; -3.95 -0.22 14.08; -3.65 1.58 16.21; -6.22 -1.82 6.00; -5.93 0.05 7.96; -6.21 -1.83 10.04; -5.95 0.06 12.06; -6.21 -1.84 14.13; -6.25 -0.10 16.26; -3.33 3.42 6.00; -8.24 -1.44 7.96; -3.33 3.42 10.02; -8.23 -1.47 12.06; -3.30 3.50 14.29; -7.80 -2.64 17.53; -2.18 -2.57 6.00; -1.89 -0.69 7.96; -2.18 -2.57 10.01; -1.89 -0.68 11.99; -2.14 -2.53 14.11; -1.70 -0.43 16.46; -4.48 -4.06 6.00; -4.20 -2.19 7.96; -4.49 -4.05 10.02; -4.17 -2.17 12.09; -4.40 -4.14 13.98; -4.16 -2.13 15.84; -1.60 1.18 6.00; -6.50 -3.69 7.96; -1.61 1.20 10.02; -6.51 -3.69 12.16; -1.66 1.09 14.04; -6.07 -4.07 15.98; -5.64 1.93 6.00; -5.35 3.80 7.96; -5.63 1.94 10.02; -5.35 3.81 12.11; -5.68 1.92 14.18; -5.40 3.82 16.12; -7.95 0.43 6.00; -7.66 2.30 7.96; -7.94 0.42 10.02; -7.64 2.29 12.03; -7.94 0.42 14.06; -7.99 2.34 16.22; -5.06 5.67 6.00; -4.77 -5.94 7.96; -5.06 5.65 10.01; -4.77 -5.96 11.98; -5.13 5.71 14.07; -9.13 -0.33 16.43"}, "notes_on_the_results": {"warnings": ["The electrode's bonds have changed by 0.21 Å rms since it was joined, so it may no longer have the named structure.", "The two sides' outermost atoms pass each other by 0.2 Å, so the interface isn't quite abrupt."]}, "run_times": ["structure search with the learned potential PET-MAD and D3 (198 atoms): 722 s on 16 vCPUs (AMD EPYC).", "r²SCAN+rVV10 relaxation of the stack in our DFT code (198 atoms): 998 s on 32 vCPUs (AMD EPYC).", "r²SCAN+rVV10 gating of the stack with frozen ions in our DFT code (198 atoms): 772 s on 32 vCPUs (AMD EPYC).", "r²SCAN+rVV10 gating of the stack with relaxed ions in our DFT code (198 atoms): 3,630 s on 60 vCPUs (Intel Xeon).", "r²SCAN+rVV10 dielectric response of the bulk crystal in our DFT code (12 atoms): 99 s on 16 vCPUs (AMD EPYC)."]}